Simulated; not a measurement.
{"material": "amorphous SiO₂/largely crystalline HfO₂ with an oxide layer of 75% In and 25% Sr", "family": "dipole layers between amorphous silica and largely crystalline hafnia", "design": {"dopant": "In", "codopant": "Sr", "share": 25}, "added_cations_1e14_per_cm2": {"In": 5.44, "Sr": 1.81}, "method": "Learned potentials made this structure. NEP89 quenched the two films, and PET-MAD relaxed them, and then, with every mass set to 25 u, melted the middle of the stack at 5000 K, held it at 3200 K for 4.5 ps, cooled it to 1400 K in 9 ps and then to 100 K, and relaxed it. r²SCAN at 500 eV (PAW, Γ point, dipole correction) then relaxed it for up to 12 steps, towards 0.12 eV/Å. Atoms tagged 0 stayed where the potentials put them, and those tagged 2 moved as one body. The undoped stacks' and crystalline oxides' values were calculated beforehand in the DFT code, with the same PAW files. A threshold shift is the vacuum step of a blank, which is the same stack with a layer of HfO₂, less this stack's.", "check_against_measurements": "This method missed its check: for six elements, differences between mean shifts were 0.32 V off, where 0.25 was allowed and predicting no change gives 0.44. That supports a large change's direction, and not its size. The other quantities are unchecked. No measured shift was compared for In. Measured with Sr alone, in other stacks: the most negative of five caps of unknown dose (Kirsch et al., Applied Physics Letters, 2008), whose shifts were 0.25 to 0.6 V in size (Sivasubramani et al., VLSI Symposium 2007).", "limits": "There is no silicon channel, gate metal or fixed charge, and the layer was put at the interface by hand. The potentials have no explicit long-range electrostatics. PET-MAD's energies favour large dipoles more than r²SCAN's do, so it probably exaggerates differences between layers. The slab's free faces can set its gap. The melt's height is fixed by an assumed volume for each oxide, which the added thickness mostly repeats.", "note": "This is one small glass. Its step scatters from glass to glass by 0.6 to 1.2 V, depending on the layer, so only the mean of many is a prediction. A state's shares are as the DFT code divides it among the atoms, and another division would give other shares.", "zero_of_the_shifts": "The blank only adds HfO₂ to HfO₂, which should shift nothing, yet its vacuum step lies 0.26 ± 0.05 V from that of the stack with no layer, for an unknown cause. So the zero of these shifts is unsure by about that much, and those from the blank were mostly more negative than the measured ones.", "threshold_shift_of_all_cells_V": {"mean": -0.549, "standard_error": 0.076, "cells": 127, "mean_from_the_stack_with_no_layer": -0.278}, "r2SCAN": {"vacuum_step_hafnia_less_silica_eV": 0.179, "slab_gap_eV": 2.575, "highest_filled_state_shares": {"O": 0.95, "Si": 0.0, "Hf": 0.05, "Sr": 0.0, "In": 0.0}, "lowest_empty_state_shares": {"O": 0.56, "Si": 0.03, "Hf": 0.04, "Sr": 0.0, "In": 0.37}, "threshold_shift_V": -1.768, "largest_force_left_eV_per_angstrom": 0.107, "dopants": {"In": {"effective_coordination_number": 4.11, "oxygen_bond_angstrom": 2.073, "share_of_its_oxygens_on_Si": 0.58, "share_of_its_oxygens_on_Hf": 0.46}, "Sr": {"effective_coordination_number": 6.32, "oxygen_bond_angstrom": 2.56, "share_of_its_oxygens_on_Si": 0.38, "share_of_its_oxygens_on_Hf": 0.69}}, "Si_O_Si_bridges": 41, "oxygens_on_one_Si": 14, "O_O_bonds": 0}, "structure_from_the_learned_potentials": {"cell_angstrom": [10.5, 10.5, 29.0], "elements": "O Si O O Si O O O O O O O Si Si O O Si Si O O Si O O O O O O Si Si O Si Si O Si Si Si O Si O O O Si Si O O O O O Si Si O O Si Si O O O O O O Si O O O O Si O O O O Si O O O O Hf O O Hf O O O O O O O Hf O O O O O O Hf O O O O Hf O O O Hf Hf O O Hf Hf O O O O O O O O Hf O Hf O Hf Hf O Hf O Hf O Hf O Hf Hf O Hf O O Hf O Hf Hf O O Hf O Hf O Sr O In O O O O In In O In O O In O In Sr O", "tags": "1110101000100111000001001001111110110001010111110001001000010100101100101222221122111122212121221122121111222111111212221222212121112121222112111111111111111111111", "positions_angstrom": [[1.977, 3.065, 10.022], [2.05, 7.483, 12.013], [1.346, 10.107, 10.923], [10.174, 3.996, 5.338], [7.962, 2.378, 16.315], [6.128, 1.006, 5.816], [5.831, 1.746, 10.396], [4.032, 7.667, 8.44], [0.287, 7.834, 7.654], [8.171, 8.088, 8.004], [0.54, 10.366, 16.464], [9.475, 1.37, 5.729], [5.433, 10.312, 6.71], [3.46, 3.301, 9.3], [9.88, 8.516, 9.966], [9.306, 10.258, 11.754], [9.619, 8.668, 8.404], [2.504, 10.096, 6.972], [2.319, 4.42, 5.717], [2.261, 8.677, 6.17], [0.765, 8.012, 6.11], [7.059, 6.778, 10.19], [1.303, 0.606, 6.599], [10.314, 9.224, 5.499], [5.938, 6.101, 12.603], [5.412, 8.695, 6.393], [7.575, 3.194, 5.64], [1.488, 4.573, 13.345], [4.142, 9.644, 12.279], [4.3, 3.82, 10.567], [7.053, 5.722, 11.483], [8.909, 1.209, 11.068], [10.201, 4.358, 9.961], [4.936, 7.294, 7.135], [5.662, 3.152, 11.218], [0.529, 3.215, 10.682], [6.409, 2.52, 7.942], [6.594, 1.3, 9.004], [6.242, 6.45, 7.582], [3.724, 1.786, 8.866], [8.523, 5.543, 8.562], [0.014, 9.324, 11.21], [10.264, 0.127, 6.383], [8.048, 0.996, 9.695], [1.979, 5.98, 12.608], [8.474, 5.545, 12.307], [6.806, 4.231, 10.85], [4.204, 0.819, 15.463], [9.132, 2.937, 6.047], [0.816, 5.0, 5.97], [6.099, 10.469, 8.193], [2.356, 7.534, 10.399], [6.217, 2.586, 6.317], [9.75, 4.507, 8.436], [3.148, 8.423, 12.767], [9.269, 3.171, 7.651], [0.504, 5.069, 7.568], [4.152, 6.164, 6.259], [0.719, 6.55, 5.406], [4.11, 9.461, 10.576], [3.755, 4.588, 6.489], [0.659, 3.601, 12.239], [2.544, 9.824, 8.564], [3.454, 4.271, 8.053], [0.532, 8.125, 12.241], [7.463, 6.754, 8.575], [5.536, 2.957, 12.803], [8.569, 3.375, 15.25], [3.888, 0.28, 6.569], [4.923, 3.544, 5.991], [3.228, 8.563, 9.49], [9.679, 10.195, 7.846], [8.424, 8.86, 14.869], [2.599, 2.533, 21.642], [10.373, 2.525, 21.836], [4.003, 7.775, 22.132], [2.631, 0.776, 23.593], [7.883, 0.777, 23.593], [7.804, 2.662, 19.385], [4.534, 9.897, 18.181], [10.367, 6.022, 21.841], [7.877, 4.276, 23.607], [6.456, 4.323, 19.281], [9.126, 0.773, 19.946], [3.691, 0.862, 20.15], [7.336, 6.447, 15.324], [9.25, 4.272, 22.132], [2.627, 4.274, 23.602], [0.192, 0.77, 23.651], [5.579, 9.595, 12.93], [2.59, 6.019, 21.645], [8.844, 7.726, 20.079], [7.84, 6.02, 21.646], [7.686, 6.012, 19.489], [7.85, 2.536, 21.646], [10.374, 9.52, 21.833], [6.785, 0.731, 19.007], [4.566, 6.139, 18.107], [1.341, 2.524, 23.224], [7.88, 7.773, 23.597], [6.724, 7.859, 18.586], [5.438, 7.78, 23.662], [4.824, 8.023, 17.383], [0.098, 0.736, 18.32], [0.746, 2.555, 19.026], [4.409, 2.232, 18.005], [4.003, 4.276, 22.131], [6.592, 2.528, 23.229], [5.12, 9.524, 21.84], [7.121, 1.118, 15.694], [9.01, 9.392, 17.874], [10.088, 7.288, 16.22], [3.686, 7.821, 19.932], [2.78, 4.226, 17.941], [3.492, 0.666, 12.406], [0.188, 7.773, 23.657], [5.628, 5.94, 14.624], [5.443, 0.776, 23.654], [9.255, 7.771, 22.129], [5.436, 4.276, 23.661], [7.901, 9.465, 19.503], [4.009, 0.778, 22.128], [2.628, 7.773, 23.599], [6.587, 6.025, 23.232], [5.124, 2.528, 21.839], [4.95, 4.148, 17.695], [5.116, 6.028, 21.846], [2.877, 9.679, 19.473], [2.597, 9.523, 21.644], [2.936, 5.943, 19.403], [8.166, 7.812, 16.663], [3.798, 4.216, 20.097], [1.34, 9.52, 23.224], [8.958, 4.264, 19.901], [7.849, 9.523, 21.645], [2.724, 2.544, 19.309], [0.186, 4.272, 23.658], [9.26, 0.772, 22.127], [6.59, 9.525, 23.226], [0.868, 9.529, 19.275], [10.343, 1.791, 10.51], [1.336, 6.02, 23.228], [1.172, 6.404, 18.737], [5.679, 0.804, 17.344], [0.217, 4.864, 14.292], [0.079, 4.608, 17.513], [6.776, 2.856, 17.363], [0.623, 8.162, 17.699], [8.373, 2.175, 12.217], [6.267, 9.274, 16.495], [2.221, 0.819, 18.162], [2.69, 3.732, 13.935], [6.758, 9.866, 14.534], [2.773, 0.852, 10.367], [9.053, 2.125, 17.546], [4.058, 2.23, 13.953], [8.499, 6.014, 17.763], [5.115, 4.345, 15.711], [9.03, 3.782, 13.313], [2.727, 8.54, 17.316], [2.546, 10.428, 16.298], [9.565, 7.069, 13.905], [4.648, 7.364, 15.488]]}, "structure_after_r2SCAN": {"cell_angstrom": [10.5, 10.5, 29.0], "elements": "O Si O O Si O O O O O O O Si Si O O Si Si O O Si O O O O O O Si Si O Si Si O Si Si Si O Si O O O Si Si O O O O O Si Si O O Si Si O O O O O O Si O O O O Si O O O O Si O O O O Hf O O Hf O O O O O O O Hf O O O O O O Hf O O O O Hf O O O Hf Hf O O Hf Hf O O O O O O O O Hf O Hf O Hf Hf O Hf O Hf O Hf O Hf Hf O Hf O O Hf O Hf Hf O O Hf O Hf O Sr O In O O O O In In O In O O In O In Sr O", "tags": "1110101000100111000001001001111110110001010111110001001000010100101100101222221122111122212121221122121111222111111212221222212121112121222112111111111111111111111", "positions_angstrom": [[1.944, 3.074, 9.997], [1.998, 7.541, 11.973], [1.297, 10.206, 10.807], [10.174, 3.996, 5.338], [7.676, 2.522, 16.105], [6.128, 1.006, 5.816], [5.814, 1.739, 10.384], [4.032, 7.667, 8.44], [0.287, 7.834, 7.654], [8.171, 8.088, 8.004], [0.238, 10.786, 16.043], [9.475, 1.37, 5.729], [5.433, 10.312, 6.71], [3.423, 3.289, 9.29], [9.858, 8.538, 9.969], [9.282, 10.305, 11.738], [9.619, 8.668, 8.404], [2.504, 10.096, 6.972], [2.319, 4.42, 5.717], [2.261, 8.677, 6.17], [0.765, 8.012, 6.11], [7.005, 6.822, 10.144], [1.303, 0.606, 6.599], [10.314, 9.224, 5.499], [5.732, 6.091, 12.398], [5.412, 8.695, 6.393], [7.575, 3.194, 5.64], [1.369, 4.654, 13.317], [4.155, 9.625, 12.215], [4.251, 3.792, 10.567], [6.936, 5.729, 11.382], [8.873, 1.24, 11.051], [10.204, 4.4, 9.957], [4.936, 7.294, 7.135], [5.634, 3.157, 11.187], [0.512, 3.238, 10.673], [6.409, 2.52, 7.942], [6.594, 1.3, 9.004], [6.242, 6.45, 7.582], [3.698, 1.784, 8.836], [8.523, 5.543, 8.562], [0.004, 9.408, 11.173], [10.264, 0.127, 6.383], [8.04, 0.992, 9.669], [1.84, 6.044, 12.549], [8.33, 5.588, 12.229], [6.75, 4.239, 10.724], [4.006, 0.923, 15.316], [9.132, 2.937, 6.047], [0.816, 5.0, 5.97], [6.099, 10.469, 8.193], [2.288, 7.563, 10.356], [6.217, 2.586, 6.317], [9.75, 4.507, 8.436], [3.132, 8.428, 12.71], [9.269, 3.171, 7.651], [0.504, 5.069, 7.568], [4.152, 6.164, 6.259], [0.719, 6.55, 5.406], [4.121, 9.426, 10.521], [3.755, 4.588, 6.489], [0.598, 3.634, 12.224], [2.544, 9.824, 8.564], [3.454, 4.271, 8.053], [0.525, 8.25, 12.23], [7.463, 6.754, 8.575], [5.553, 3.025, 12.776], [8.278, 3.593, 15.113], [3.888, 0.28, 6.569], [4.923, 3.544, 5.991], [3.207, 8.566, 9.467], [9.679, 10.195, 7.846], [8.324, 8.944, 14.689], [2.334, 2.627, 21.335], [10.108, 2.618, 21.53], [3.738, 7.868, 21.825], [2.366, 0.87, 23.286], [7.618, 0.87, 23.286], [7.563, 2.74, 19.146], [4.286, 9.957, 17.92], [10.102, 6.115, 21.534], [7.612, 4.369, 23.301], [6.193, 4.43, 19.057], [8.861, 0.875, 19.647], [3.43, 0.954, 19.846], [7.096, 6.566, 15.065], [8.985, 4.365, 21.825], [2.362, 4.367, 23.296], [-0.073, 0.864, 23.345], [5.63, 9.46, 12.745], [2.325, 6.113, 21.338], [8.606, 7.817, 19.757], [7.575, 6.113, 21.34], [7.437, 6.108, 19.206], [7.585, 2.629, 21.34], [10.108, 9.613, 21.526], [6.519, 0.798, 18.752], [4.31, 6.228, 17.816], [1.076, 2.618, 22.918], [7.615, 7.866, 23.291], [6.483, 7.938, 18.281], [5.173, 7.873, 23.355], [4.563, 8.109, 17.093], [-0.166, 0.847, 17.969], [0.477, 2.65, 18.695], [4.146, 2.321, 17.755], [3.738, 4.369, 21.825], [6.327, 2.621, 22.922], [4.854, 9.618, 21.533], [6.842, 1.296, 15.416], [8.783, 9.508, 17.586], [9.88, 7.326, 16.035], [3.408, 7.91, 19.609], [2.526, 4.317, 17.66], [3.549, 0.633, 12.367], [-0.077, 7.866, 23.35], [5.42, 6.0, 14.396], [5.178, 0.869, 23.348], [8.99, 7.864, 21.822], [5.171, 4.369, 23.354], [7.666, 9.583, 19.218], [3.744, 0.871, 21.821], [2.363, 7.866, 23.292], [6.322, 6.118, 22.925], [4.859, 2.622, 21.532], [4.707, 4.229, 17.552], [4.851, 6.121, 21.539], [2.613, 9.782, 19.179], [2.332, 9.617, 21.337], [2.676, 6.024, 19.13], [7.941, 7.892, 16.435], [3.588, 4.297, 19.766], [1.074, 9.614, 22.917], [8.697, 4.35, 19.607], [7.584, 9.616, 21.338], [2.441, 2.625, 19.019], [-0.08, 4.365, 23.351], [8.995, 0.866, 21.82], [6.325, 9.618, 22.919], [0.597, 9.645, 18.964], [10.275, 1.85, 10.485], [1.071, 6.113, 22.922], [0.894, 6.422, 18.509], [5.395, 0.871, 17.1], [0.074, 4.926, 14.24], [-0.18, 4.689, 17.143], [6.498, 2.957, 17.161], [0.368, 8.172, 17.545], [8.281, 2.196, 12.177], [6.039, 9.362, 16.218], [1.972, 0.895, 17.869], [2.601, 3.878, 13.897], [6.71, 10.01, 14.329], [2.854, 0.875, 10.421], [8.767, 2.21, 17.296], [4.183, 2.657, 14.217], [8.219, 6.056, 17.465], [4.912, 4.319, 15.456], [8.914, 3.844, 13.211], [2.432, 8.662, 16.986], [2.238, 10.56, 15.966], [9.437, 7.162, 13.731], [4.391, 7.379, 15.231]]}, "run_times": ["melt and quench of 2 cells with the learned potential PET-MAD, 64 runs (163 atoms): 2,027 to 4,912 s each on 4 vCPUs (AMD EPYC, Intel Xeon).", "r²SCAN relaxation, 127 runs (163 atoms): 136 to 1,043 s each on 16 vCPUs (AMD EPYC, Intel Xeon).", "HSE06 single point, 4 runs (163 atoms): 420 to 833 s each on 16 vCPUs (AMD EPYC, Intel Xeon)."]}